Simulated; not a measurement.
{"formula": "Sr3PdAs2", "space_group": "Pnma", "property": "band gap", "method": {"name": "HSE06, without phonons or spin–orbit coupling, but for the values that name the coupling", "program": "dft", "known_error": "In our tests on nine compounds of Pd, Pt or Ir without moments, none an oxide, fluoride or chloride, HSE06 missed the measured gap by 0.3 eV on average, either way."}, "notes": ["HSE06's band edges were sought on its k-mesh, at points where the ground state's bands lie at or near their edges, and where its own levels pointed to a narrower gap. So a place that symmetry doesn't fix is usually taken from those bands, and is only rough.", "Coordinates of k are in the reciprocal axes of the conventional cell."], "values": {"band_gap_eV": 0.57, "gap_type": "indirect, but nearly direct", "valence_top_at": "near k = (0, 0, 0.33)", "conduction_bottom_at": "Γ", "least_direct_gap_eV": 0.59, "least_direct_gap_at": "Γ", "band_gap_with_spin_orbit_eV": 0.57}, "structure": {"cell": {"a": 12.199, "b": 4.504, "c": 12.03}, "sites": [["Sr", "4c", 0.0544, 0.25, 0.1243], ["Sr", "4c", 0.2172, 0.25, 0.8047], ["Sr", "4c", 0.3813, 0.25, 0.0528], ["Pd", "4c", 0.1267, 0.25, 0.3674], ["As", "4c", 0.3059, 0.25, 0.4922], ["As", "4c", 0.4822, 0.25, 0.8109]], "relaxed_in": "r²SCAN+rVV10", "starting_structure": "a calculated one from the Alexandria database"}, "ground_state": {"method": "r²SCAN+rVV10", "program": "dft", "energy_above_hull_meV_per_atom": 7, "band_gap_eV": 0.29, "magnetic_order": "none"}, "notes_on_the_results": {"notes": ["At their nearest, the two edges' k-points lie 0.17 Å⁻¹ apart.", "Spin–orbit coupling doesn't change the gap in r²SCAN on this structure, and so is taken not to change HSE06's."]}, "run_times": {"this_property": ["HSE06 single point with band energies, 2 runs (24 atoms, 20 k-points): 35 s (bands at 9 k-points) and 40 s (bands at 5 k-points) on 32 vCPUs (AMD EPYC).", "r²SCAN single point (24 atoms, 20 k-points): 21 s on 4 vCPUs (AMD EPYC).", "r²SCAN single point (24 atoms, 72 k-points): 14 s on 16 vCPUs (AMD EPYC).", "r²SCAN single point with band energies, 4 runs (24 atoms, 32 k-points): from 15 s (bands at 12 k-points) to 27 s (bands at 49 k-points) on 16 vCPUs, summing to 76 s.", "r²SCAN+SOC single point with band energies (24 atoms, 24 k-points, with a search for the band edges over many further k-points): 43 s on 16 vCPUs (AMD EPYC).", "Together these used 77 vCPU-minutes.", "Of these, the runs added for a study of the band edges with spin–orbit coupling (methods run: r²SCAN, r²SCAN+SOC) used 37 vCPU-minutes.", "A calculation may also rest on runs that weren't added for it."]}}